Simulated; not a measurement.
{"defect": "a dangling bond on N, backed by two Si", "passivant": "H", "place": "5.1 Å into the amorphous Si₃N₄ from interface 1, Si₃N₄ under SiO₂", "stack": "SiO₂ on Si₃N₄ (model 2)", "series": ["H on the dangling bonds in a stack of SiO₂ on Si₃N₄ (model 2)"], "model": "The clean cell has 264 atoms and is 11.3 × 11.3 Å in the plane. It repeats 14 Å of amorphous Si₃N₄ and 12 Å of amorphous SiO₂, with no vacuum. The two glasses are one small, fully bonded network, of about 2.8 g/cm³ in the nitride and 2.3 in the oxide. 11% of the nitride's atoms are H, which its band edges and permittivity leave out. The cell is one of 48 networks that were annealed by switching bonds under a model of springs, with 17 H atoms on chosen sorts of site. The learned potential PET-MAD relaxed the lowest, and r²SCAN chose among eight for a low energy, a clean gap and a usual density. The cell was aged until 47 anneals and pushes with PET-MAD proposed nothing that r²SCAN put 0.01 eV lower. r²SCAN then relaxed its atoms and its period. A real interface has many local structures, and this is only one.", "method": "Plane-wave PAW DFT in our DFT code, with waves that fade out about a cutoff of 510 eV and end at 561, the one k-point (¼, ¼, ¼) and 0.01 eV of Gaussian smearing. The meta-GGA r²SCAN and the screened hybrid HSE06 each relaxed all the atoms, at a fixed lattice. The learned potential PET-MAD, which knows no charge, relaxed 11 starts of the bare defect and 14 with the passivant, and proposed their forms. Rough neutral single points, and then the relaxed states' orbitals, suggested which charges could be stable with the Fermi level between about -0.2 and 4.7 eV on HSE06's scale below. No charge past ±4 was tried, nor past ±2 in a cell that differs from the clean one only by an O atom or an added H. r²SCAN relaxed the likeliest forms, and any that were built by rule, with the charge +3, +2, +1, 0 or −1 when bare and +4, +3 or 0 with the passivant. In each charge that the passivated one held, it also relaxed any new form among the lowest two that another learned potential found from those forms and 32 or more distortions. HSE06 relaxed the lowest of them, and further starts. Each charge's lowest state was then solved again with a free spin and a search for lower electronic states. A charge counts only if it stays at the defect, and its periodic images are removed by this study's own solution of Komsa and Pasquarello's model for layered dielectrics. The single points are only of the charges that HSE06 holds. So small a cell can't show a shallow level. A layer's band edges are calculated apart, in the same functional on a k-mesh, and lined up by the potential at its inner atoms. They are the bulk material's, and lack a thin layer's confinement, though a monolayer's are those of the lone sheet. A crystal's have r²SCAN's shift from spin–orbit coupling, which nothing else has, and a glass's lie in the tails of its bands. No energy has vibrations or temperature.", "known_errors": "Against 10 measured activation energies of H₂'s reaction with dangling bonds and of the H's loss, with zero-point terms, HSE06 was 0.35 eV off on average (16% of their size). That missed our marks, but beat predicting no change between like cases. The others' mean misses were: HISS 0.36 eV (17%), r²SCAN 0.39 eV (18%). At the Si and Ge of a channel, its barriers counted from H₂ in the gas were on average 0.33 eV too low (21%), and its energies to free an H atom 0.48 eV too high (18%). Some of the measured barriers count from H₂ dissolved in the oxide, which could move that first error by 0.1 eV (6%) either way. Those are all in Si, SiGe, SiC or SiO₂, and no other material's, passivant's or step's energy was checked. r²SCAN's anharmonic X–H stretches were on average 2.6% from 12 measured ones, some of them on free surfaces. That failed our check, as it did no better between like cases than predicting no change. Against 10 measured levels of dangling bonds at Si and SiC under SiO₂, HSE06 was 0.58 eV off on average (28% of the gap). That failed our check, as it did no better between like cases than predicting no change. On Si its +1/0 levels were on average 0.31 eV too low (28%), and its 0/−1 levels 0.13 eV too high (12%). On SiC those of a C adatom over a second-layer C, which may not be the measured centre, were 2.01 eV too high (62%). Against 46 measured levels of main-group defects in bulk crystals, placed in the middle of such stacks' channels, HSE06 gave a value for 43, and was 0.13 eV off on average (7% of the gap). That missed our marks, but beat predicting no change between like cases. Against 24 measured levels of transition metals placed likewise, HSE06 was 0.18 eV off on average (13% of the gap). That passed our check. Against 9 measured levels in insulators, which are less surely assigned, HSE06 gave a value for 7, and was 0.54 eV off on average (8% of the insulator's calculated gap), mostly too low. That missed our marks, but beat predicting no change between like cases. Against 36 measured valence offsets at insulators, HSE06 was 0.73 eV off on average (36% of their size), mostly too low. That missed our marks, but beat predicting no change between like cases. HSE06's isotropic hyperfine couplings were a median of 22% from 9 measured ones. That missed our marks, but beat predicting no change between like cases. This stack's HSE06 barrier for holes from amorphous Si₃N₄ into amorphous SiO₂, as a mean over its interfaces, is 0.03 eV (1%) over one laboratory's measurement. At the nitride's K centre (a dangling bond on Si with three N behind it), HSE06 had the neutral's spin on that Si, as measured, at 6 of 6 sites, and the measured negative U at 2 of 6 sites (with no value at 1). The mean of its two levels was 1.22 eV too low (27% of the gap). This is no independent check. A 4×4 k-mesh moved r²SCAN's formation energies of seven defects by up to 0.03 eV (about 1%) in a stack on Si that is 12 Å wide, and a Si vacancy's by 0.18 eV (about 5%) in one of 11 Å. The search for forms had one round unless the method says two, and it can miss a lower one, above all in a glass. After one round, a harder search put some charge over 0.1 eV lower in r²SCAN in 18 of 70 random defects, by 0.55 eV on average (19% of those formation energies) and up to 1.3. After two, a third round did so in 8 of 50 others, by 0.47 eV on average (23% of those formation energies) and up to 1.0. A state with fewer than two unpaired electrons had our DFT code's light search for lower electronic states, and its standard one lowered none of 180 such states. In 139 defects, VASP's r²SCAN levels on the same structures differed by 0.02 eV on average (0.8% of the first layer's HSE06 gap). In 73 cases drawn at random, a wider search from another seed found a passivated form over 0.1 eV lower in r²SCAN for 21, by up to 3.44 eV (74% of its binding energy). In 69 cases, VASP's r²SCAN binding energy on the same structures differed by 0.03 eV on average (0.5%).", "notes": ["The passivated site is the clean stack's own, which was built round this H.", "In each charge the search preferred forms in which the passivant stays as a cap on that atom. One with other bonds can be lower.", "Bare: A level within about 1 eV of an edge of amorphous Si₃N₄ may be that of a carrier which the glass traps by itself, beside the defect.", "With the passivant: Other charges were tried only in r²SCAN, which gave none that HSE06 took up. This cell can't show a shallow level."], "conventions": "Edges, levels and orbitals count from each functional's own valence edge of amorphous Si₃N₄, where that layer comes nearest to the bare defect. A built-in field makes that edge vary with depth, which moves any energy that changes the charge. A binding energy is what it takes to remove the passivant, and a reaction energy is negative where passivation gives energy off. An energy at an edge or at mid-gap has the Fermi level there in amorphous Si₃N₄, and each defect in its lowest held charge. Atoms keep their numbers in the clean stack, added ones follow those, and z runs across the layers. Each near atom is at its periodic image nearest the defect, so a bond may cross the cell's edge. An IAO charge is an atom's charge in our DFT code's intrinsic atomic orbitals.", "band_edges_eV": {"HSE06": {"amorphous Si₃N₄": {"valence": 0.0, "conduction": 4.44}, "amorphous SiO₂": {"valence": -2.76, "conduction": 4.71}}, "HISS": {"amorphous Si₃N₄": {"valence": 0.0, "conduction": 5.27}, "amorphous SiO₂": {"valence": -2.97, "conduction": 5.58}}, "TASK": {"amorphous Si₃N₄": {"valence": 0.0, "conduction": 4.51}, "amorphous SiO₂": {"valence": -2.69, "conduction": 5.81}}, "r²SCAN": {"amorphous Si₃N₄": {"valence": 0.0, "conduction": 3.55}, "amorphous SiO₂": {"valence": -2.53, "conduction": 3.84}}}, "binding_energy_eV": {"against a free H atom": {"with both in charge 0": {"HSE06": 4.9, "HISS": 5.0, "r²SCAN": 4.85}, "at the valence edge": {"HSE06": 4.62, "HISS": 4.37, "r²SCAN": 4.85}, "at mid-gap": {"HSE06": 3.77, "HISS": 4.01, "r²SCAN": 3.59}, "at the conduction edge": {"HSE06": 1.55, "HISS": 1.37, "r²SCAN": 1.81}}}, "reaction_energy_at_mid-gap_eV": {"exchanging atoms with H₂ molecules": {"HSE06": -1.5, "HISS": -1.74, "r²SCAN": -1.26}}, "effect on the gap of amorphous Si₃N₄": {"bare, it has a deep level in the gap; with the passivant, it is neutral across the gap": ["HSE06", "HISS", "r²SCAN"]}, "lowest_held_charges_as_the_Fermi_level_rises_through_that_gap": {"bare": {"HSE06": ["+1", "0", "−1"], "HISS": ["+1", "0", "−1"], "TASK": ["0", "−1"], "r²SCAN": ["0", "−1"]}, "passivated": {"HSE06": ["0"], "HISS": ["0"], "r²SCAN": ["0"]}}, "charge_transition_levels_eV": {"bare": {"+1/0": {"HSE06": 0.29, "HISS": 0.63, "TASK": -0.49}, "0/−1": {"HSE06": 1.09, "HISS": 1.64, "TASK": 0.46, "r²SCAN": 0.52}}, "passivated": "No deep level was found."}, "agreement_of_the_functionals": {"spread_of_the_binding_energy_at_mid-gap": "0.42 eV, or 11% of HSE06's binding energy", "all_give_the_reaction_with_the_elements_one_sign": true, "all_give_one_effect_on_the_gap": true}, "bare_at_mid-gap_in_HSE06": [{"charge": "−1", "net_spin_moment_mu_B": 0, "atoms": [{"atom": "N70", "bonds_angstrom": {"Si181": 1.621, "Si149": 1.628}, "bond_angles_degrees": [127.4], "iao_charge": -1.19, "iao_charge_in_the_clean_stack": -1.05}], "largest_move_of_a_host_atom_angstrom": {"within 5 Å": 0.77, "beyond": 0.1}, "localised_orbitals": [{"eV": 0.37, "spin": "both", "filling": 1.0, "share_on_the_near_atoms": 0.82, "largest_shares": {"N70": 0.41, "N67": 0.15}}, {"eV": 0.57, "spin": "both", "filling": 1.0, "share_on_the_near_atoms": 0.9, "largest_shares": {"N70": 0.56, "N20": 0.11}}], "included_correction_for_periodic_images_eV": 0.12}], "passivated_in_HSE06": [{"charge": "0", "net_spin_moment_mu_B": 0, "atoms": [{"atom": "N70", "bonds_angstrom": {"H71": 1.01, "Si181": 1.682, "Si149": 1.698}, "bond_angles_degrees": [114.3, 116.0, 129.6], "iao_charge": -1.05, "iao_charge_in_the_clean_stack": -1.05}, {"atom": "H71", "bonds_angstrom": {"N70": 1.01}, "iao_charge": 0.32, "iao_charge_in_the_clean_stack": 0.32}], "distances_across_the_defect_angstrom": {"N70–H71": 1.01}, "largest_move_of_a_host_atom_angstrom": {"within 5 Å": 0.0, "beyond": 0.0}, "included_correction_for_periodic_images_eV": 0.0, "near_atoms_angstrom": {"H71": [-0.12, 0.49, -0.02], "N70": [0.12, -0.49, 0.02], "Si181": [0.52, -1.2, -1.45], "Si149": [0.04, -1.18, 1.57], "H85": [-2.17, -0.62, -0.37], "N31": [0.24, 0.17, 2.56], "N6": [-0.09, -0.1, -2.66], "N84": [-2.5, 0.04, -1.06], "N22": [-0.52, 2.46, -1.67], "N67": [1.37, -2.17, 1.82], "N62": [-1.53, -1.89, 2.01], "N20": [-0.28, -2.79, -1.44], "Si171": [-1.84, -0.16, -2.63], "N58": [2.07, -1.97, -1.53], "Si146": [0.43, 1.57, -2.81], "N63": [1.98, 1.8, -2.24], "N17": [-0.92, 3.21, 1.24], "Si153": [-0.45, 3.67, -0.46], "Si151": [1.27, -3.55, -1.27]}}], "hydrogen's_vibrations_in_r²SCAN": {"charge": "0", "stretches_with_only_that_bond's_atoms_moving_per_cm": [{"bond": "N70–H71", "length_angstrom": 1.012, "with_H": {"harmonic": 3543, "anharmonic_fundamental": 3392}, "with_D": {"harmonic": 2589, "anharmonic_fundamental": 2508}}], "harmonic_modes_of_its_H_with_all_other_atoms_held_per_cm": [462, 1129, 3427], "their_zero_point_energy_eV": {"H": 0.311, "D": 0.22}}, "charges_tried_and_not_held_with_the_passivant": {"r²SCAN": {"+4": "a hole lay in the stack's own filled states, wholly or in part", "+3": "a hole lay in the stack's own filled states, wholly or in part"}}, "run_times": ["r²SCAN relaxation in our DFT code, 13 runs (263 to 264 atoms): 46 to 763 s each on 16 vCPUs (AMD EPYC, Intel Xeon).", "search of the defect's forms with the learned potential PET-MAD, 2 runs (263 to 264 atoms): 192 to 378 s each on 16 vCPUs (AMD EPYC, Intel Xeon).", "r²SCAN single point with a search for lower states in our DFT code, 3 runs (263 to 264 atoms): 84 to 394 s each on 16 vCPUs (AMD EPYC, Intel Xeon).", "r²SCAN rough single points on the proposed forms in our DFT code, 2 runs (263 to 264 atoms): 55 to 113 s each on 16 vCPUs (Intel Xeon).", "HSE06 relaxation in our DFT code, 4 runs (263 to 264 atoms): 16 to 29 s each on one H200.", "HSE06 single point with a search for lower states in our DFT code, 2 runs (264 atoms): 28 to 33 s each on one H100.", "HSE06 single point with a search for lower states in our DFT code, 3 runs (263 atoms): 28 to 36 s each on one H200.", "HISS single point with a search for lower states in our DFT code, 4 runs (263 to 264 atoms): 40 to 61 s each on one H200.", "TASK single point with a search for lower states in our DFT code, 4 runs (263 to 264 atoms): 91 to 224 s each on 16 vCPUs (AMD EPYC, Intel Xeon).", "r²SCAN relaxation in our DFT code, 4 runs (264 atoms): 10 to 27 s each on one H100.", "relaxations with a learned potential, and not DFT (264 atoms): 7 s on one shared H100.", "r²SCAN single point with a search for lower states in our DFT code (264 atoms): 11 s on one H100.", "HSE06 relaxation in our DFT code (264 atoms): 14 s on one H100.", "HISS single point with a search for lower states in our DFT code (264 atoms): 42 s on one H100.", "r²SCAN displacements of hydrogen in our DFT code (264 atoms): 441 s on 16 vCPUs (Intel Xeon 6975P-C)."]}